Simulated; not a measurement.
{"formula": "Pd9Sn2Te", "space_group": "P4/mmm", "property": "relaxed structure and formation energy", "method": {"name": "r²SCAN", "program": "dft", "known_error": "On alloys and other crystals with few anions or none in our tests, it missed measured formation enthalpies by 0.05 eV per atom and volumes by 1.5% on average. Its competing phases and elements may have used any of our builds. Put on one zero, their energies agreed within 0.13 meV per atom in nine of ten, but about one magnetic run in fifty ended in another state."}, "notes": ["A learned potential took the relaxation's first steps, and DFT finished it. No distortion of lower symmetry was looked for, except any that an order of spins or orbitals brings, so the crystal may be unstable against one.", "The values with spin–orbit coupling rest on a further run, with no atom moved. All the others leave it out.", "The hull is built from a list of measured and predicted phases of these elements, in the same method. Most of those were relaxed by a learned potential and then loosely by DFT, which in a few left the potential's cell as it was.", "In our tests the cohesive energies of 22 transition metals missed by 0.4 eV per atom on average, and a compound carries its elements' errors in proportion.", "The states at the Fermi level are averaged over about 0.1 eV.", "A label such as Pd1 counts that element's sites, in the structure's order.", "The formation energy is relative to fcc Pd (ferromagnetic in r²SCAN, unlike the real metal; the moments lower that metal by about 10 meV per Pd atom), grey Sn and trigonal Te.", "Our list of phases has no other structure of this formula, so none was compared."], "structure": {"cell": {"a": 4.025, "c": 12.058}, "sites": [["Pd", "1a", 0, 0, 0], ["Pd", "2e", 0, 0.5, 0.5], ["Pd", "2g", 0, 0, 0.3349], ["Pd", "4i", 0, 0.5, 0.172], ["Sn", "2h", 0.5, 0.5, 0.3355], ["Te", "1c", 0.5, 0.5, 0]], "relaxed_in": "r²SCAN", "before_relaxation": {"source": "a calculated one from the Alexandria database", "space_group": "P4/mmm", "cell": {"a": 4.064, "c": 12.131}, "sites": [["Pd", "1a", 0, 0, 0], ["Pd", "2e", 0, 0.5, 0.5], ["Pd", "2g", 0, 0, 0.3344], ["Pd", "4i", 0, 0.5, 0.1708], ["Sn", "2h", 0.5, 0.5, 0.3353], ["Te", "1c", 0.5, 0.5, 0]]}}, "values": {"formation_energy_eV_per_atom": -0.384, "energy_above_hull_meV_per_atom": 41, "cohesive_energy_eV_per_atom": 4.19, "band_gap_eV": 0.0, "states_at_fermi_level_per_eV_per_atom": 0.39, "unenhanced_sommerfeld_coefficient_mJ_per_K2_per_mol_of_atoms": 0.93, "density_g_per_cm3": 11.24, "volume_Å3_per_atom": 16.28, "magnetic_order": "none", "formation_energy_with_spin_orbit_eV_per_atom": -0.377, "band_gap_with_spin_orbit_eV": 0.0, "states_at_fermi_level_with_spin_orbit_per_eV_per_atom": 0.4, "dimensions_of_bonding": 3, "is_polar": false, "nearest_neighbours_Å": {"Pd–Pd": 2.81, "Pd–Sn": 2.82, "Pd–Te": 2.85}, "neighbours": {"Pd1": "4 Te at 2.85 Å and 8 Pd at 2.89 Å", "Pd2": "4 Sn at 2.83 Å and 8 Pd (4 at 2.83 and 4 at 2.85 Å) [cuboctahedron]", "Pd3": "8 Pd (4 at 2.81 and 4 at 2.83 Å) and 4 Sn at 2.85 Å [cuboctahedron]", "Pd4": "8 Pd (2 at 2.81, 4 at 2.85 and 2 at 2.89 Å), 2 Sn at 2.82 Å and 2 Te at 2.89 Å", "Sn": "12 Pd (4 at 2.82, 4 at 2.83 and 4 at 2.85 Å) [cuboctahedron]", "Te": "12 Pd (4 at 2.85 and 8 at 2.89 Å) [TePd₁₂ cuboctahedron]"}, "shortest_distances_of_other_pairs_Å": {"Sn–Sn": 3.97}, "lowest_mixture_of_other_formulas": [{"formula": "Pd3Sn", "space_group": "Pm-3m", "share_of_atoms": 0.667, "formation_energy_eV_per_atom": -0.5, "structure_is_from": "the Materials Project"}, {"formula": "Pd5Te", "space_group": "C2/m", "share_of_atoms": 0.214, "formation_energy_eV_per_atom": -0.208, "structure_is_by_analogy": true}, {"formula": "Pd3Te2", "space_group": "R32", "share_of_atoms": 0.119, "formation_energy_eV_per_atom": -0.398, "structure_is_from": "OQMD"}], "energy_above_that_mixture_meV_per_atom": 41}, "notes_on_the_results": {"notes": ["Through its 4 Te, Pd1 shares edges with 12 Pd, and corners with 20 Pd (Pd–Te–Pd 120 to 180°). Through its 2 Te, Pd4 shares edges with 3 Pd, and corners with 16 Pd (Pd–Te–Pd 59 to 180°). That count leaves out Sn.", "No lower state came from starting with parallel spins."]}, "run_times": {"relaxation_and_ground_state": ["The learned potential PET-MAD, first guess at the structure, which DFT may not use (12 atoms): 12 s on 4 vCPUs (Intel Xeon).", "r²SCAN single point, 5 runs (12 atoms): from 12 s (144 k-points, light settings) to 26 s (432 k-points) on 4 vCPUs, summing to 1.7 min.", "r²SCAN relaxation (12 atoms, 243 k-points, 5 steps): 9 s on 16 vCPUs (AMD EPYC).", "r²SCAN single point with band energies (12 atoms, 256 k-points, bands at 115 k-points): 12 s on 16 vCPUs (AMD EPYC).", "r²SCAN single point with density of states (12 atoms, 147 k-points, 1,176-point k-mesh for the density of states): 14 s on 16 vCPUs (AMD EPYC).", "r²SCAN+SOC single point with density of states (12 atoms, 147 k-points, 1,176-point k-mesh for the density of states): 30 s on 16 vCPUs (AMD EPYC).", "Together these used 25 vCPU-minutes."]}}